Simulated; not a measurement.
{"formula": "La6TeSe2S3", "space_group": "C2/m", "property": "electric field gradients and quadrupole couplings", "method": {"name": "r²SCAN+rVV10", "program": "dft", "known_error": "In our tests on 74 crystals, 83 quadrupole couplings of various elements lay typically 10% from the measured ones, and within 25% four times in five, though small ones can be far off."}, "notes": ["The gradients are for atoms at rest. Vzz is the tensor's principal value of largest size. A coupling is the size of eQVzz/h, for the isotope's tabulated quadrupole moment Q (Stone, IAEA, INDC(NDS)-0833, 2021). A site's number counts its element's sites in the structure's order.", "Spin–orbit coupling is left out, which can move the gradients at and beside Te. In our tests it moved some heavy elements' by next to nothing, and Bi's in Bi₂Se₃ by over half."], "caution": "Some of these results are doubtful; see the notes after them.", "structure": {"cell": {"a": 18.684, "b": 4.249, "c": 8.595, "beta": 104.08}, "sites": [["La", "4i", 0.1622, 0, 0.5932], ["La", "4i", 0.1758, 0, 0.0744], ["La", "4i", 0.4967, 0, 0.2741], ["Te", "2a", 0, 0, 0], ["Se", "4i", 0.3321, 0, 0.6662], ["S", "2c", 0, 0, 0.5], ["S", "4i", 0.3354, 0, 0.169]], "relaxed_in": "r²SCAN+rVV10", "starting_structure": "a calculated one from the Alexandria database"}, "values": {"sites": {"La1": {"Vzz_1e21_V_per_m2": 0.5, "asymmetry": 0.42, "Vzz_axis": "at 46° to its shortest bond (to S)", "isotope": "139La", "quadrupole_coupling_size_MHz": 2.51, "highest_NQR_line_MHz": 0.527}, "La2": {"Vzz_1e21_V_per_m2": -1.96, "asymmetry": 0.16, "Vzz_axis": "along its bonds to S and Te", "isotope": "139La", "quadrupole_coupling_size_MHz": 9.75, "highest_NQR_line_MHz": 2.08}, "La3": {"Vzz_1e21_V_per_m2": 2.14, "asymmetry": 0.3, "Vzz_axis": "along its bonds to S and Se", "isotope": "139La", "quadrupole_coupling_size_MHz": 10.7, "highest_NQR_line_MHz": 2.26}, "Te": {"Vzz_1e21_V_per_m2": -0.87, "asymmetry": 0.8}, "Se": {"Vzz_1e21_V_per_m2": -0.68, "asymmetry": 0.66}, "S1": {"Vzz_1e21_V_per_m2": 1.03, "asymmetry": 0.27, "isotope": "33S", "quadrupole_coupling_size_MHz": 1.73, "highest_NQR_line_MHz": 0.876}, "S2": {"Vzz_1e21_V_per_m2": -0.51, "asymmetry": 0.05, "isotope": "33S", "quadrupole_coupling_size_MHz": 0.864, "highest_NQR_line_MHz": 0.432}}}, "ground_state": {"method": "r²SCAN+rVV10", "program": "dft", "energy_above_hull_meV_per_atom": 14, "magnetic_order": "none"}, "notes_on_the_results": {"notes": ["At Te, Se, S1 and S2, a coarser mesh of k-points may change the gradient by up to a quarter, or by 0.04 × 10²¹ V/m² where it is small."]}, "run_times": {"this_property": ["r²SCAN+rVV10 single point with electric field gradients, 2 runs (12 atoms): 17 s (288 k-points) and 37 s (600 k-points) on 16 vCPUs (AMD EPYC)."]}}